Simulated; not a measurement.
{"formula": "Ca6ZrSe8", "space_group": "Fm-3m", "property": "refractive index and optical absorption", "method": {"name": "r²SCAN+rVV10 by independent particles, moved to HSE06's gap, without excitons, local fields, phonons or spin–orbit coupling", "program": "dft", "known_error": "In our tests on 54 crystals with direct gaps over 1.2 eV, it missed the refractive index measured below the gap by 3% on average, while Abbe numbers were about a quarter too high, and absorption near the edge was often only half the measured."}, "notes": ["The onsets share the error of HSE06's gap. In our tests on 150 semiconductors to which it gave 1 to 4 eV, HSE06 missed the measured gap by 0.3 eV on average, and was up to about 1 eV too narrow in ionic ones.", "The remaining notes are on the crystal's structure and ground state.", "The gap in r²SCAN+rVV10 is typically 20 to 30% too narrow, by our tests."], "caution": "Some of these results are doubtful; see the notes after them.", "structure": {"cell": {"a": 11.72}, "sites": [["Ca", "24d", 0, 0.25, 0.25], ["Zr", "4a", 0, 0, 0], ["Se", "8c", 0.25, 0.25, 0.25], ["Se", "24e", 0.2331, 0, 0]], "relaxed_in": "r²SCAN+rVV10", "starting_structure": "a calculated one, made by putting other elements into a structure from the Materials Project or the Crystallography Open Database and relaxing it with the learned potential PET-OMat"}, "values": {"refractive_index_at_long_wavelengths": 2.36, "electronic_permittivity": 5.55, "refractive_index_at_589_nm": 2.54, "abbe_number": null, "onset_of_direct_absorption_at_1_per_μm_eV": 2.58, "onset_above_band_gap_eV": 0.08, "onset_of_direct_absorption_at_10_per_μm_eV": 3.11, "direct_absorption_at_589_nm_per_μm": 0, "efficiency_of_an_ideal_solar_cell_0.5_μm_thick_by_direct_absorption_percent": 10.6}, "ground_state": {"method": "r²SCAN+rVV10", "program": "dft", "energy_above_hull_meV_per_atom": 12, "magnetic_order": "none"}, "notes_on_the_results": {"notes": ["Every transition is moved up by 0.52 eV, which makes the least direct gap 2.50 eV, as in HSE06. That is also its band gap.", "The transition across r²SCAN+rVV10's least direct gap, at Γ, is weak: its Kane energy 2|p|²/m is 0.26 eV, as a mean over polarisations. Several states lie at each end, and the Kane energy is summed over those at one end. The first transition at that point whose mean Kane energy is 1 eV or more lies 1.00 eV higher.", "Up to 10 eV, the mean ε₂, smoothed, has peaks of 3.7 at 3.4 eV, 4.8 at 4.2 eV, 7.6 at 6.0 eV and 8.3 at 6.6 eV.", "The index rises by 0.2260 from 656 to 486 nm, for an Abbe number of 6.8, which doesn't count, since the crystal absorbs at or near those wavelengths.", "Sunlight (AM1.5G) offers 6.2 mA/cm² above the band gap of 2.50 eV, of which a film 500 nm thick on a mirror, with no reflection at its front, absorbs 5.2. With only the radiative loss of a perfect absorber with that gap, a film's efficiency would be 10.6%.", "Spin–orbit coupling, which is left out, narrows the least direct gap by 0.16 eV, and may move the onsets by as much."]}, "run_times": {"this_property": ["HSE06 single point with band energies (15 atoms, 3×3×3 k-mesh, bands at 3 k-points): 38 s on 16 vCPUs (AMD EPYC).", "r²SCAN+rVV10 single point with independent-particle optics, 2 runs (15 atoms, 4×4×4 k-mesh): 32 s (1 k-point for the optics, 63 empty bands) and 4.3 min (108 empty bands) on 4 vCPUs (AMD EPYC).", "Together these used 29 vCPU-minutes."]}}